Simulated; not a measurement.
{"material": "amorphous Ta₀.₆Ti₀.₄O₂.₃ on Si", "family": "amorphous insulators on silicon, germanium and other cubic channels", "design": {"channel": "Si", "host": "Ta", "guest": "Ti", "share": 0.4, "nitrogen": 0}, "what": "one cell of amorphous Ta₀.₆Ti₀.₄O₂.₃", "formula": "Ta18Ti12O69", "method": "Quenched from the melt with the learned potential PET-MAD, which also gave the vibrations, and relaxed with its cell in r²SCAN (our DFT code). The gap with vibrations is from one snapshot, so its difference from the gap at rest is noisy. A gap is at Γ. It passes over one filled level for every 20 anions, and up to as many empty ones that are spread over fewer than ten atoms. The optical permittivity is from r²SCAN in VASP.", "check_against_measurements": {"summary": "This method failed its check, against internal photoemission from one group on 12 channels and photoemission from seven groups on silicon. Between channels, a change in the insulator's conduction edge over the channel's valence edge was 0.68 eV off (root mean square), where 0.5 was allowed and predicting no change gives 0.70. A change of insulator was 0.69 eV off for electrons, against 0.64, and 0.87 for holes, against 0.92. Without silica, both were about twice as far off as predicting no change. Against internal photoemission, the conduction edges of insulators other than silica lay 0.5 eV too low on silicon, on average, and 0.5 eV too high on germanium. Barriers for holes were 0.7 eV too high on average, and Al₂O₃'s and HfO₂'s on silicon 0.9 to 2.3 eV too high. Nine of the alloy channels weren't compared, SiGe among them. The channel's gap, which the barrier for electrons subtracts, is unchecked, as are the density, the permittivity and the bonds.", "properties": {}}, "caveats": ["By our own rule, a cell is partly crystallised if its cations' strongest Bragg peak is over half a perfect crystal's. Glassy ones have 0.15 to 0.4 of it, and some lie between.", "The hybrid's gaps of these glasses can miss those of real films by about 2 eV either way. Silica's is 9.9 eV against a measured 8.9 (Afanas'ev and Stesmans, 2000)."], "quench_ps": 13.8, "partly_crystallised": false, "density_g_cm3": 5.855, "optical_permittivity_zz": 4.376, "gap_ev": {"r2scan": 3.715, "hse06": 4.892, "dielectric_dependent_pbe0": 5.451, "dielectric_dependent_pbe0_with_vibrations": 5.053}, "cations": {"Ta": {"anions_around": 5.667, "median_bond_angstrom": 1.961}, "Ti": {"anions_around": 5.333, "median_bond_angstrom": 1.895}}, "largest_force_left_ev_angstrom": 0.042, "structure_from_learned_potential": {"lattice_angstrom": [[11.221, 0.0, 0.0], [0.0, 11.221, 0.0], [0.0, 0.0, 11.221]], "sites_fractional": [["O", 0.8822, 0.8917, 0.5647], ["O", 0.4824, 0.0067, 0.7785], ["O", 0.0981, 0.3114, 0.2208], ["Ta", 0.8581, 0.7382, 0.4518], ["Ta", 0.941, 0.0158, 0.4295], ["O", 0.636, 0.3551, 0.0132], ["Ti", 0.4544, 0.5895, 0.2185], ["Ta", 0.7224, 0.8382, 0.6787], ["O", 0.1037, 0.8064, 0.7489], ["O", 0.8303, 0.6615, 0.6247], ["Ti", 0.1975, 0.6778, 0.8204], ["O", 0.2144, 0.3715, 0.7697], ["O", 0.7909, 0.6472, 0.3342], ["Ta", 0.0851, 0.749, 0.1144], ["O", 0.8322, 0.1266, 0.4785], ["O", 0.6909, 0.9143, 0.1239], ["O", 0.2007, 0.8573, 0.1615], ["O", 0.3937, 0.2187, 0.8608], ["O", 0.7532, 0.4118, 0.6726], ["O", 0.4705, 0.9221, 0.2438], ["Ta", 0.1431, 0.4676, 0.6399], ["Ti", 0.154, 0.6352, 0.3819], ["O", 0.4221, 0.8765, 0.4856], ["O", 0.6909, 0.006, 0.6995], ["O", 0.2215, 0.1072, 0.1524], ["O", 0.0433, 0.5346, 0.7858], ["O", 0.3234, 0.5736, 0.3335], ["O", 0.2393, 0.5385, 0.9226], ["Ta", 0.3065, 0.1746, 0.0034], ["O", 0.8923, 0.0357, 0.0152], ["Ti", 0.1738, 0.1935, 0.287], ["O", 0.3465, 0.7187, 0.8592], ["Ta", 0.9156, 0.1744, 0.9071], ["O", 0.842, 0.0719, 0.2636], ["Ta", 0.4094, 0.5817, 0.9509], ["Ti", 0.9655, 0.382, 0.1489], ["Ti", 0.6345, 0.3659, 0.5658], ["O", 0.2716, 0.9318, 0.6515], ["O", 0.6902, 0.3154, 0.2608], ["Ta", 0.3476, 0.4225, 0.4235], ["O", 0.5589, 0.2575, 0.7106], ["O", 0.4734, 0.4107, 0.3075], ["Ti", 0.562, 0.0156, 0.1058], ["Ti", 0.114, 0.4151, 0.9129], ["Ta", 0.7056, 0.5031, 0.0026], ["Ti", 0.3139, 0.9674, 0.2001], ["O", 0.1938, 0.2924, 0.9938], ["O", 0.6206, 0.5244, 0.1786], ["O", 0.106, 0.7217, 0.9582], ["O", 0.5961, 0.1341, 0.2058], ["O", 0.8622, 0.8479, 0.781], ["O", 0.532, 0.7025, 0.3162], ["O", 0.1704, 0.4906, 0.4585], ["O", 0.3945, 0.6803, 0.1016], ["O", 0.9992, 0.3062, 0.8474], ["O", 0.3305, 0.174, 0.6491], ["Ti", 0.2511, 0.92, 0.4876], ["Ta", 0.3262, 0.0484, 0.7534], ["O", 0.2203, 0.6116, 0.6641], ["O", 0.2792, 0.3722, 0.581], ["Ti", 0.5372, 0.3438, 0.1565], ["O", 0.0417, 0.4762, 0.0417], ["O", 0.8278, 0.5023, 0.1224], ["O", 0.6374, 0.0017, 0.3888], ["O", 0.899, 0.869, 0.3451], ["O", 0.81, 0.5236, 0.8712], ["O", 0.6314, 0.2337, 0.4757], ["O", 0.0082, 0.6698, 0.4597], ["O", 0.0542, 0.1131, 0.359], ["O", 0.2104, 0.782, 0.423], ["O", 0.6162, 0.7598, 0.7577], ["O", 0.5824, 0.6054, 0.9542], ["O", 0.0974, 0.6278, 0.2303], ["O", 0.4349, 0.4622, 0.8168], ["O", 0.9784, 0.4425, 0.5978], ["O", 0.9066, 0.2635, 0.0573], ["O", 0.6049, 0.0845, 0.9617], ["Ta", 0.3892, 0.3346, 0.7181], ["Ta", 0.9965, 0.9186, 0.7051], ["O", 0.2319, 0.0568, 0.8927], ["O", 0.6812, 0.7985, 0.503], ["O", 0.4291, 0.4669, 0.0855], ["O", 0.9374, 0.8171, 0.1205], ["Ta", 0.6147, 0.1193, 0.7983], ["O", 0.397, 0.0137, 0.0589], ["Ta", 0.5485, 0.8521, 0.3902], ["Ta", 0.7542, 0.4778, 0.2956], ["O", 0.2893, 0.2806, 0.3666], ["Ta", 0.8732, 0.5202, 0.7095], ["O", 0.9044, 0.4117, 0.3074], ["O", 0.4744, 0.4151, 0.562], ["O", 0.7715, 0.1915, 0.8325], ["O", 0.995, 0.0603, 0.7931], ["Ta", 0.7029, 0.1505, 0.3473], ["O", 0.6895, 0.4664, 0.4517], ["O", 0.076, 0.9754, 0.5427], ["O", 0.2723, 0.0184, 0.3564], ["Ti", 0.8445, 0.9546, 0.1414], ["O", 0.421, 0.2447, 0.1096]]}, "structure_after_r2scan": {"lattice_angstrom": [[11.534, -0.003, -0.357], [-0.003, 10.969, 0.246], [-0.357, 0.246, 11.08]], "sites_fractional": [["O", 0.9052, 0.8833, 0.5798], ["O", 0.4614, 0.0223, 0.739], ["O", 0.0804, 0.2801, 0.2193], ["Ta", 0.8805, 0.7298, 0.4704], ["Ta", 0.9439, 0.0247, 0.4527], ["O", 0.6275, 0.3583, 0.0134], ["Ti", 0.4557, 0.5777, 0.2231], ["Ta", 0.7406, 0.8117, 0.6858], ["O", 0.1171, 0.8465, 0.7634], ["O", 0.8473, 0.6511, 0.6372], ["Ti", 0.1833, 0.692, 0.818], ["O", 0.2028, 0.3774, 0.7565], ["O", 0.8053, 0.6418, 0.3489], ["Ta", 0.0836, 0.7533, 0.1095], ["O", 0.8353, 0.1442, 0.4757], ["O", 0.695, 0.9009, 0.1445], ["O", 0.2141, 0.8449, 0.1491], ["O", 0.3804, 0.2241, 0.8493], ["O", 0.7602, 0.3899, 0.6695], ["O", 0.4806, 0.9064, 0.2369], ["Ta", 0.1422, 0.487, 0.6342], ["Ti", 0.1588, 0.6272, 0.3772], ["O", 0.456, 0.8527, 0.494], ["O", 0.6842, 0.9819, 0.6925], ["O", 0.226, 0.0984, 0.1441], ["O", 0.0523, 0.5502, 0.7863], ["O", 0.3206, 0.5686, 0.3322], ["O", 0.2403, 0.5415, 0.9285], ["Ta", 0.2993, 0.1699, 0.9907], ["O", 0.8577, 0.0543, 0.0296], ["Ti", 0.1751, 0.1685, 0.2866], ["O", 0.3347, 0.7325, 0.859], ["Ta", 0.8947, 0.1901, 0.916], ["O", 0.845, 0.0828, 0.2713], ["Ta", 0.4076, 0.5966, 0.9508], ["Ti", 0.9612, 0.3853, 0.1556], ["Ti", 0.6367, 0.3458, 0.561], ["O", 0.2556, 0.9634, 0.6063], ["O", 0.6844, 0.3119, 0.262], ["Ta", 0.3433, 0.4133, 0.4237], ["O", 0.5558, 0.2561, 0.7164], ["O", 0.4613, 0.4018, 0.3043], ["Ti", 0.5657, 0.0001, 0.1042], ["Ti", 0.1164, 0.4284, 0.9127], ["Ta", 0.6979, 0.5099, 0.0007], ["Ti", 0.3263, 0.9564, 0.1863], ["O", 0.1756, 0.279, 0.9773], ["O", 0.6181, 0.5203, 0.1819], ["O", 0.0871, 0.7177, 0.9537], ["O", 0.598, 0.132, 0.1859], ["O", 0.8675, 0.8518, 0.8015], ["O", 0.5438, 0.6834, 0.3237], ["O", 0.1622, 0.4721, 0.4488], ["O", 0.3983, 0.6836, 0.1042], ["O", 0.9579, 0.3428, 0.8381], ["O", 0.3121, 0.2158, 0.6271], ["Ti", 0.3024, 0.9009, 0.4704], ["Ta", 0.3094, 0.0736, 0.7231], ["O", 0.1999, 0.6459, 0.661], ["O", 0.3114, 0.4602, 0.5944], ["Ti", 0.5343, 0.3383, 0.1516], ["O", 0.043, 0.4709, 0.0431], ["O", 0.8215, 0.5162, 0.1246], ["O", 0.647, 0.9922, 0.3786], ["O", 0.8998, 0.8739, 0.363], ["O", 0.7934, 0.5234, 0.87], ["O", 0.6287, 0.2103, 0.4785], ["O", 0.0277, 0.6637, 0.4678], ["O", 0.0762, 0.0687, 0.369], ["O", 0.2218, 0.7773, 0.4109], ["O", 0.6342, 0.7314, 0.756], ["O", 0.5754, 0.6198, 0.9588], ["O", 0.0883, 0.6232, 0.2275], ["O", 0.4339, 0.4745, 0.821], ["O", 0.9826, 0.4386, 0.6025], ["O", 0.8833, 0.2844, 0.0585], ["O", 0.6008, 0.0449, 0.9436], ["Ta", 0.4003, 0.3505, 0.7155], ["Ta", 0.9916, 0.9453, 0.7373], ["O", 0.2336, 0.0551, 0.8684], ["O", 0.701, 0.7885, 0.505], ["O", 0.4294, 0.4687, 0.0845], ["O", 0.9536, 0.8425, 0.1282], ["Ta", 0.6114, 0.0956, 0.784], ["O", 0.399, 0.0119, 0.0494], ["Ta", 0.5712, 0.8352, 0.3892], ["Ta", 0.7557, 0.4817, 0.298], ["O", 0.275, 0.269, 0.3754], ["Ta", 0.8831, 0.4823, 0.7275], ["O", 0.8997, 0.4034, 0.31], ["O", 0.48, 0.3888, 0.548], ["O", 0.759, 0.1833, 0.8248], ["O", 0.9923, 0.0762, 0.8452], ["Ta", 0.7064, 0.1494, 0.3446], ["O", 0.6858, 0.4547, 0.4474], ["O", 0.0297, 0.0557, 0.6042], ["O", 0.3039, 0.0117, 0.3445], ["Ti", 0.8416, 0.9589, 0.1598], ["O", 0.4134, 0.2455, 0.0944]]}, "run_times": ["r²SCAN and HSE06 on the channel's crystal in our DFT code (8 atoms): 26 s on 16 vCPUs (Intel Xeon).", "melt, quench and vibrations of the glass with PET-MAD, 6 runs (99 atoms): 1,526 to 2,087 s each on 4 vCPUs (AMD EPYC).", "r²SCAN relaxation of the glass in our DFT code, 6 runs (99 atoms): 142 to 1,364 s each on 16 vCPUs (AMD EPYC, Intel Xeon).", "levels of the glass in our DFT code, once with HSE06 and twice with dielectric-dependent PBE0, 6 runs (99 atoms): 264 to 452 s each on 16 vCPUs (AMD EPYC, Intel Xeon).", "melt and quench of the insulator on the channel with PET-MAD, 10 runs (213 atoms): 914 to 1,287 s each on 16 vCPUs (AMD EPYC, Intel Xeon).", "r²SCAN relaxation of the stack in our DFT code, 10 runs (213 atoms): 122 to 420 s each on 16 vCPUs (AMD EPYC, Intel Xeon)."]}